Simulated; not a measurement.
{"formula": "Ga0.756In0.244Sb", "space_group": "F-43m", "property": "random alloy", "of": {"alloy": "Ga1-xInxSb", "x": 0.244}, "method": {"name": "r²SCAN+rVV10 on a special quasirandom cell of 90 atoms, at 0 K and without the entropy of mixing; the gap is HSE06's without spin–orbit coupling, self-consistent on one k-point, plus what a dense mesh adds in the end members, and with degenerate band edges averaged", "program": "The DFT code, and icet 4.0 for the arrangement", "known_error": "In our tests on 14 alloys of tetrahedral semiconductors, the gap (with spin–orbit coupling, where that was calculated) was on average 0.2 eV narrower than the measured one (mostly at low temperature); outside the nitrides the bowing was on average 0.1 eV off, and usually too small; and six alloys' interaction parameters lay on average 0.03 eV from those fitted to phase diagrams, usually above."}, "notes": ["The gap with spin–orbit coupling is HSE06's, less the 0.22 eV that the coupling takes from the end members' gaps in r²SCAN+rVV10, in proportion.", "The distances are means over each shared site's 4 nearest atoms.", "The formation energy is relative to α-Ga, fcc In and rhombohedral Sb.", "Our list of phases has no other structure of this formula, so none was compared."], "values": {"band_gap_eV": 0.66, "band_gap_with_spin_orbit_eV": 0.44, "gap_type": "direct", "valence_top_at": "Γ", "conduction_bottom_at": "Γ", "gaps_to_the_conduction_edge_at_other_points_eV": {"L": 1.0}, "bowing_at_this_x_eV": 0.5, "end_members_gaps_in_this_structure_eV": {"GaSb": 0.87, "InSb": 0.37}, "mixing_energy_meV_per_atom": 10.6, "interaction_parameter_eV_per_shared_site": 0.114, "formation_energy_eV_per_atom": -0.195, "density_g_per_cm3": 5.63, "volume_Å3_per_atom": 29.88, "volume_above_vegards_law_percent": 0.0, "mean_nearest_neighbour_distances_Å": {"Ga–Sb": 2.66, "In–Sb": 2.79}}, "structure": {"cell": {"a": 6.206}, "sites": [[{"Ga": 0.756, "In": 0.244}, "4a", 0, 0, 0], ["Sb", "4c", 0.25, 0.25, 0.25]], "relaxed_in": "r²SCAN+rVV10", "starting_structure": "one between the relaxed GaSb and InSb, both begun in the structure of GaSb, which is a calculated one from the Materials Project"}, "ground_state": {"method": "r²SCAN+rVV10", "program": "dft", "energy_above_hull_meV_per_atom": 11}, "notes_on_the_results": {"notes": ["The structure is the supercell's average, in GaSb's symmetry, and the atoms lie up to 0.20 Å from its sites. A learned potential took the relaxation's first steps, and DFT finished it."]}, "run_times": {"this_property": ["r²SCAN+rVV10 single point, 9 runs (2 atoms): from 2 s (6×6×6 k-mesh) to 9 s (360 k-points) on 4 vCPUs, summing to 43 s.", "r²SCAN+rVV10 relaxation, 2 runs (2 atoms, 4 steps): 8 s (7×7×7 k-mesh) and 13 s (11×11×11 k-mesh) on 4 vCPUs.", "r²SCAN+rVV10 relaxation (90 atoms, 2×2×2 k-mesh, 4 steps): 17 min on 16 vCPUs (AMD EPYC).", "r²SCAN+rVV10 single point with band energies, 7 runs (2 atoms): from 2 s (7×7×7 k-mesh, bands at 2 k-points) to 14 s (7×7×7 k-mesh, bands at 83 k-points) on 4 vCPUs, summing to 34 s.", "r²SCAN+rVV10 single point with band energies (90 atoms, 1 k-point, bands at 9 k-points): 6.9 min on 16 vCPUs (AMD EPYC).", "r²SCAN+rVV10+SOC single point with band energies, 4 runs (2 atoms): from 7 s (6×6×6 k-mesh, bands at 8 k-points) to 12 s (45 k-points, bands at 4 k-points) on 4 vCPUs, summing to 40 s.", "The learned potential PET-MAD, first guess at the structure, which DFT may not use (2 atoms): 13 s on 4 vCPUs (AMD EPYC).", "The learned potential PET-MAD, relaxations of the shaken end members, with the choice of their supercell (90 atoms): 48 s on 4 vCPUs (AMD EPYC).", "HSE06 single point with band energies, 4 runs (2 atoms, bands at 4 k-points): from 10 s (6×6×6 k-mesh) to 22 s (7×7×7 k-mesh) on 16 vCPUs (AMD EPYC), summing to 58 s.", "icet and the learned potential PET-MAD, search for a special quasirandom structure, and its relaxation to start DFT from (90 atoms): 41 s on 4 vCPUs (AMD EPYC).", "HSE06 single point with unfolded bands (90 atoms, 1 k-point, bands at 3 k-points): 50 min on 32 vCPUs (Intel Xeon).", "Together these used 34 vCPU-hours.", "Of these, the runs added for a random alloy's supercell used 34 vCPU-hours.", "Its runs, timed or not, include those on its pure end members."]}}